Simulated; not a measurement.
{"step": "Al(CH3)F* → Al(CH3)* + F*", "face": "Pt(111)", "about": "Part of a network of reactions for the thermal atomic layer deposition of Pt on itself. The slab was cut from the crystal at rev-vdW-DF2's lattice (a = 3.954 Å), and is 6.8 Å thick, with its lowest 50% of atoms held. In rev-vdW-DF2's tests of this slab with Cl, CO and an adatom, a finer k-mesh than the energies' moved an energy of adsorption by up to 0.02 eV (1.5%), a wider cell (where the site was the same) by 0.03 eV (1.7%), and more held layers by 0.04 eV (2.7%), where the percentages are of those energies' mean size.", "method": "Plane-wave PAW DFT in our DFT code. rev-vdW-DF2 made the structures and vibrations, from starts that learned potentials proposed, and r²SCAN+rVV10, optB88-vdW and RPBE are single points on those structures. optB88-vdW is close kin to rev-vdW-DF2, so their agreement shows little, and RPBE has no dispersion, so it binds large fragments too weakly. A star marks what is adsorbed. Each fragment is alone in its cell on a clean face, where a film that grows is crowded and rough. Energies are electronic, with no zero-point energy unless they say so. The slab is Pt76, with its lowest 38 atoms held, in a cell of 1.29 nm² by 25 Å, with a dipole correction. Its k-mesh is 2×2 shifted for structures and 3×3 shifted for energies, which are extrapolated from a Gaussian smearing of 0.2 eV. Each energy had a search for lower electronic states. rev-vdW-DF2's also tested for a magnet, and the other methods have spin only where it found one. Wavenumbers are with the slab held still, so by the reduced mass the stretch of a bond to one of its atoms is too low, by up to about half where that atom is much the lighter. Reactants and products are each at their lowest found, and apart, from runs that aren't among those timed here. Atoms count as bonded within 1.22 times the sum of their covalent radii plus 0.1 Å, and hollows of different stacking aren't told apart.", "search": "The learned potential PET-MAD began 18 scans and 40 guesses with the bonds half made, and refined the lowest, which it also tried at 24 other places. Another learned potential climbed from 32 copies of the lowest tops. A second search began from a low pose of Al(CH3)F* that DFT had relaxed, and DFT also tried pulling that apart. DFT tried 4 of the lowest paths, and a lower one may exist. Moves between sites and conformers are taken to be faster than the step. One calculator jumped between all these structures, which is the likely cause of any warning on its trajectory's energy.", "known_errors": ["Against 15 barriers of small molecules on Ru, Rh, Ir and NiAl, derived from measurements (three are those of functionals that match molecular beams, one of them RPBE), the mean absolute error was 0.41 eV (46% of the mean size) in rev-vdW-DF2, 0.50 (55%) in r²SCAN+rVV10, 0.35 (39%) in optB88-vdW and 0.16 (18%) in RPBE. On average rev-vdW-DF2 put the 7 from the gas 0.56 eV (77%) too low, the 5 splittings on the surface 0.29 eV (31%) too low and the 3 recombinations 0.28 eV (22%) too high. In rev-vdW-DF2, 29 differences between them of over 0.2 eV (0.87 on average) were 58% off, and 86% had the right sign. So rev-vdW-DF2 missed our pass mark (0.2 eV and 25%, with differences under 50% off and 85% right in sign). RPBE met it. Trends between faces are barely tested. No measured case had a halogen, a precursor or a large ligand, or was on Mo or a silicide.", "In all 26 whole reactions that were checked against tabulated enthalpies (of metal halides, carbonyls and RuO₄), all four methods put the way from the gaseous precursor to the film too far uphill, by a mean 1.6 to 1.9 eV a molecule (47% to 57% of the mean size). Their spread doesn't show this error, and how it's shared among the steps is unknown.", "A random 162 steps were searched again on PET-MAD alone, about three times as hard and from another seed. In rev-vdW-DF2 its top was over 0.1 eV lower (about 14% of a typical barrier) in 24, and that much higher in 11. Only 10 of the lower ones were converged saddles that lead to the products, and those were at most 0.5 eV lower.", "As a test of the program alone, VASP made r²SCAN+rVV10 single points on the same structures for 1099 steps of smaller fragments without spin. Its barriers differed from our DFT code's by a mean 0.004 eV (0.6% of their mean size), and by at most 0.03."], "outcome": "The top is a saddle that was converged on DFT's forces, with a negative curvature along its mode. DFT relaxations from its two sides gave the structures before and after it. Those could stop at 0.05 eV/Å, so either may be a shelf and no true minimum.", "top_above_the_reactants_eV": {"rev-vdW-DF2": 2.01, "r²SCAN+rVV10": 2.13, "optB88-vdW": 2.0, "RPBE": 1.83, "range": "0.30 eV, 15% of their mean size (0.13 eV without RPBE)"}, "reaction_energy_eV": {"rev-vdW-DF2": 1.89, "r²SCAN+rVV10": 1.98, "optB88-vdW": 1.89, "RPBE": 1.71, "range": "0.27 eV, 14% of their mean size (0.09 eV without RPBE)", "signs": "agree"}, "rates": {"about": "By transition-state theory, at kT/h over the highest in free energy of the top and the two sides, with no tunnelling, diffusion or count of equivalent paths. Where two fragments meet, a constant is per site, and is to be multiplied by both coverages. The adsorbate's atoms vibrate harmonically on a rigid slab, with imaginary modes and those under 50 cm⁻¹ raised to that, which understates the entropy of what is loosely bound.", "°C": [200, 300, 400], "forward": {"rev-vdW-DF2_zero_point_change_to_the_top_eV": -0.05, "rev-vdW-DF2_prefactor_over_the_top_at_300_°C_per_s": "2.2e+13", "log10_rate_constant_per_s": {"rev-vdW-DF2": [-7.6, -3.9, -1.3], "r²SCAN+rVV10": [-8.9, -5.0, -2.2], "optB88-vdW": [-7.5, -3.8, -1.2], "RPBE": [-5.6, -2.3, 0.1], "range": [3.3, 2.7, 2.3], "range_without_RPBE": [1.4, 1.2, 1.0]}}, "backward": {"rev-vdW-DF2_zero_point_change_to_the_top_eV": -0.01, "rev-vdW-DF2_prefactor_over_the_top_at_300_°C_per_s": "3.4e+12", "log10_rate_constant_per_s": {"rev-vdW-DF2": [11.4, 11.6, 11.8], "r²SCAN+rVV10": [10.9, 11.2, 11.4], "optB88-vdW": [11.5, 11.7, 11.8], "RPBE": [11.3, 11.5, 11.7], "range": [0.6, 0.5, 0.4], "range_without_RPBE": [0.6, 0.5, 0.4]}}}, "in_rev-vdW-DF2": {"apart": {"Al(CH3)F*": "Al to 3 Pt; C to 1 Pt", "Al(CH3)*": "Al to 3 Pt", "F*": "F to 1 Pt"}, "along_the_path": {"before": {"eV_against_the_top_on_the_structures_mesh": -1.49, "parting_Al1–F6_Å": 1.69, "bonded": "Al to 3 Pt"}, "top": {"eV_against_the_top_on_the_structures_mesh": 0.0, "parting_Al1–F6_Å": 3.59, "bonded": "Al to 4 Pt; F to 1 Pt"}, "after": {"eV_against_the_top_on_the_structures_mesh": -0.14, "parting_Al1–F6_Å": 4.23, "bonded": "Al to 3 Pt; F to 1 Pt"}}, "at_the_top": {"bonds_to_the_slab_Å": {"Al1–Pt(s)": [2.39, 2.4, 3.01, 3.07], "F6–Pt(s)": [1.99]}, "own_bonds_Å": {"Al1–C2": 1.94, "C2–H3": 1.1, "C2–H4": 1.1, "C2–H5": 1.1}, "bader_charge_e": 0.85, "bader_charges_e": {"Al1": 2.06, "C2": -0.74, "H3": 0.03, "H4": 0.03, "H5": 0.05, "F6": -0.57}, "work_function_eV": {"clean": 5.95, "with_it": 5.73}, "d_band_centre_of_the_bonded_atoms_when_clean_eV": -2.18, "largest_move_of_a_slab_atom_Å": 0.1, "wavenumbers_cm-1": "91i 55 73 76 91 94 213 266 453 646 653 664 1154 1388 1391 2945 3033 3035", "structure_Å": "Al1 0.00 0.00 1.91; C2 -0.08 0.00 3.85; H3 0.49 -0.85 4.25; H4 0.34 0.93 4.25; H5 -1.13 -0.09 4.16; F6 -3.40 -1.14 2.07; Pt(s) -0.90 -2.26 0.04; Pt(s) -1.31 0.56 -0.01; Pt(s) 1.39 -0.64 0.05; Pt(s) 0.99 2.17 0.08; Pt(s) -3.51 -1.16 0.08"}}, "notes_on_the_results": {"doubts": ["Al(CH3)F* is 0.49 eV higher in rev-vdW-DF2 in the lowest pose found with no bond past the usual limit."]}, "run_times": ["a search for a fragment's poses with the learned potential PET-MAD (82 atoms): 374 s on 16 vCPUs (AMD EPYC).", "a search for a step's saddles with the learned potential PET-MAD, 2 runs (82 atoms): 1,176 to 1,914 s each on 16 vCPUs (AMD EPYC, Intel Xeon).", "rev-vdW-DF2 search for a saddle and its ends in our DFT code, with the learned potential PET-MAD choosing the steps, 4 runs (82 atoms): 824 to 1,954 s each on 16 vCPUs (AMD EPYC, Intel Xeon).", "rev-vdW-DF2 relaxation of a slab in our DFT code (76 atoms): 85 s on 16 vCPUs (Intel Xeon).", "rev-vdW-DF2 single point on a slab in our DFT code, with a search for lower electronic states, 3 runs (76 to 82 atoms): 26 to 482 s each on 16 vCPUs (AMD EPYC).", "r²SCAN+rVV10 single point on a slab in our DFT code, with a search for lower electronic states, 2 runs (76 to 82 atoms): 201 to 636 s each on 16 vCPUs (AMD EPYC, Intel Xeon).", "optB88-vdW single point on a slab in our DFT code, with a search for lower electronic states, 2 runs (76 to 82 atoms): 106 to 330 s each on 16 vCPUs (AMD EPYC, Intel Xeon).", "RPBE single point on a slab in our DFT code, with a search for lower electronic states, 2 runs (76 to 82 atoms): 73 to 88 s each on 16 vCPUs (AMD EPYC, Intel Xeon).", "searches for saddles and their ends with a learned potential, and not DFT (82 atoms): 24 s on one shared H100.", "rev-vdW-DF2 force constants of an adsorbate by finite differences in our DFT code (82 atoms): 859 s on 16 vCPUs (AMD EPYC)."]}